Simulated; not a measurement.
{"formula": "Cu2As2Se5", "space_group": "C2/m", "property": "Bader charges", "method": {"name": "r²SCAN+rVV10, with Bader's analysis of the density", "program": "our DFT code", "known_error": "In our tests on over 100 crystals, our DFT code's and VASP's mean charges of an element differed by 0.01 e in the median, and by about 0.3 e at most, in perchlorates, where our DFT code's match a calculation with all the electrons."}, "notes": ["Sites are numbered by element in the order of the structure's list, and are given only where an element's atoms differ by 0.05 e or more.", "A Bader charge is not an oxidation state: in a salt it's usually smaller, and in an alloy it also counts how the atoms share the space.", "Our own script averages the atoms' charges, and gives any maximum of the density on a bond between two like atoms of a non-metal or metalloid to those atoms.", "Electrons between the atoms, as in an electride, count as an atom's unless the density has a maximum there."], "values": {"mean_charges_e": {"Cu": 0.51, "As": 0.53, "Se": -0.42}, "charges_of_unlike_sites_e": {"Se1": -0.61, "Se2": -0.4, "Se3": -0.34}, "mean_basin_volumes_Å3": {"Cu": 13.2, "As": 22.7, "Se": 27.1}}, "structure": {"cell": {"a": 18.546, "b": 3.514, "c": 6.452, "beta": 99.22}, "sites": [["Cu", "4i", 0.4055, 0, 0.0147], ["As", "4i", 0.0973, 0, 0.5198], ["Se", "2a", 0, 0, 0], ["Se", "4i", 0.1667, 0, 0.8663], ["Se", "4i", 0.3355, 0, 0.6316]], "relaxed_in": "r²SCAN+rVV10", "starting_structure": "a calculated one from the Alexandria database"}, "ground_state": {"method": "r²SCAN+rVV10", "program": "our DFT code", "energy_above_hull_meV_per_atom": 72, "magnetic_order": "none"}, "run_times": {"this_property": ["Our DFT code, r²SCAN+rVV10 single point with Bader charges (9 atoms, 480 k-points): 20 s on 16 vCPUs (AMD EPYC)."]}}